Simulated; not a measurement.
{"formula": "Sc2GaC", "space_group": "C2/c", "property": "electric field gradients and quadrupole couplings", "method": {"name": "r²SCAN", "program": "dft", "known_error": "In our tests on 74 crystals, 83 quadrupole couplings of various elements lay typically 10% from the measured ones, and within 25% four times in five, though small ones can be far off."}, "notes": ["The gradients are for atoms at rest. Vzz is the tensor's principal value of largest size. A coupling is the size of eQVzz/h, for the isotope's tabulated quadrupole moment Q (Stone, IAEA, INDC(NDS)-0833, 2021). A site's number counts its element's sites in the structure's order."], "structure": {"cell": {"a": 9.893, "b": 5.711, "c": 15.02, "beta": 102.67}, "sites": [["Sc", "8f", 0.0541, 0.0829, 0.9136], ["Sc", "8f", 0.1111, 0.4159, 0.0835], ["Sc", "8f", 0.2225, 0.417, 0.4165], ["Ga", "4e", 0, 0.5431, 0.25], ["Ga", "8f", 0.1866, 0.1033, 0.2501], ["C", "4c", 0.25, 0.25, 0], ["C", "8f", 0.0825, 0.2473, 0.5]], "relaxed_in": "r²SCAN", "starting_structure": "a calculated one from the Open Quantum Materials Database"}, "values": {"sites": {"Sc1": {"Vzz_1e21_V_per_m2": 1.53, "asymmetry": 0.14, "isotope": "45Sc", "quadrupole_coupling_size_MHz": 8.12, "highest_NQR_line_MHz": 1.74}, "Sc2": {"Vzz_1e21_V_per_m2": 0.71, "asymmetry": 0.26, "isotope": "45Sc", "quadrupole_coupling_size_MHz": 3.78, "highest_NQR_line_MHz": 0.804}, "Sc3": {"Vzz_1e21_V_per_m2": 0.71, "asymmetry": 0.27, "isotope": "45Sc", "quadrupole_coupling_size_MHz": 3.79, "highest_NQR_line_MHz": 0.806}, "Ga1": {"Vzz_1e21_V_per_m2": -18.8, "asymmetry": 0.23, "Vzz_axis": "at 36° to its shortest bond (to Sc)", "isotope": "69Ga", "quadrupole_coupling_size_MHz": 77.6, "highest_NQR_line_MHz": 39.1}, "Ga2": {"Vzz_1e21_V_per_m2": -18.9, "asymmetry": 0.23, "Vzz_axis": "at 36° to its shortest bond (to Sc)", "isotope": "69Ga", "quadrupole_coupling_size_MHz": 78.1, "highest_NQR_line_MHz": 39.4}, "C1": {"Vzz_1e21_V_per_m2": 0.57, "asymmetry": 0.2}, "C2": {"Vzz_1e21_V_per_m2": 0.53, "asymmetry": 0.17}}}, "ground_state": {"method": "r²SCAN", "program": "dft", "energy_above_hull_meV_per_atom": 70, "magnetic_order": "none"}, "notes_on_the_results": {"notes": ["By Löwdin's projections, Ga1's p orbital along the axis of Vzz holds 1.18 electrons, and the two across it 0.59 each on average; Ga2's p orbital along the axis of Vzz holds 1.18 electrons, and the two across it 0.59 each on average. These counts move charge from anions to cations, so they compare only between sites with like neighbours, and to about 0.03 electron. In our tests such counts followed large changes of a gradient, but not always those of about 10%.", "At Sc1, Sc2, Sc3, C1 and C2, a coarser mesh of k-points may change the gradient by up to a quarter, or by 0.04 × 10²¹ V/m² where it is small."]}, "run_times": {"this_property": ["r²SCAN single point with electric field gradients, 2 runs (24 atoms): 44 s (225 k-points) and 73 s (484 k-points) on 16 vCPUs (Intel Xeon).", "r²SCAN single point (24 atoms, 243 k-points): 55 s on 16 vCPUs (Intel Xeon).", "Together these used 46 vCPU-minutes."]}}